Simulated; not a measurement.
{"formula": "C17H12ClNO5", "space_group": "P-1", "property": "band gap", "method": {"name": "HSE06, without phonons or spin–orbit coupling, but for the values that name the coupling", "program": "dft", "known_error": ""}, "notes": ["Coordinates of k are in the reciprocal axes of the conventional cell."], "values": {"band_gap_eV": 3.68, "gap_type": "indirect", "valence_top_at": "zone-boundary point k = (0.5, −0.5, 0.5)", "conduction_bottom_at": "zone-boundary point k = (0, 0, 0.5)", "least_direct_gap_eV": 3.74, "least_direct_gap_at": "zone-boundary point k = (0, 0, 0.5)", "band_gap_with_spin_orbit_eV": 3.68}, "structure": {"cell": {"a": 6.871, "b": 9.658, "c": 11.924, "alpha": 111.46, "beta": 95.31, "gamma": 96.6}, "sites": [["C", "2i", 0.0037, 0.292, 0.1452], ["C", "2i", 0.0346, 0.6693, 0.4385], ["C", "2i", 0.0414, 0.3044, 0.3607], ["C", "2i", 0.0919, 0.6873, 0.5566], ["C", "2i", 0.1226, 0.1676, 0.0906], ["C", "2i", 0.1688, 0.3367, 0.5954], ["C", "2i", 0.2216, 0.7736, 0.1735], ["C", "2i", 0.2372, 0.3578, 0.7225], ["C", "2i", 0.2426, 0.314, 0.3936], ["C", "2i", 0.2663, 0.7119, 0.7314], ["C", "2i", 0.2632, 0.6293, 0.1127], ["C", "2i", 0.3031, 0.3282, 0.5124], ["C", "2i", 0.3208, 0.085, 0.9336], ["C", "2i", 0.3565, 0.8786, 0.2691], ["C", "2i", 0.4383, 0.5892, 0.1491], ["C", "2i", 0.4262, 0.3084, 0.7526], ["C", "2i", 0.469, 0.1633, 0.6948], ["H", "2i", 0.0935, 0.4013, 0.1649], ["H", "2i", 0.1233, 0.7193, 0.9215], ["H", "2i", 0.1376, 0.6624, 0.3737], ["H", "2i", 0.0854, 0.8062, 0.1456], ["H", "2i", 0.1612, 0.5481, 0.036], ["H", "2i", 0.2491, 0.0392, 0.8393], ["H", "2i", 0.3474, 0.3082, 0.3301], ["H", "2i", 0.3291, 0.993, 0.3132], ["H", "2i", 0.3262, -0.0038, 0.9688], ["H", "2i", 0.4589, 0.3342, 0.5417], ["H", "2i", 0.4688, 0.1448, 0.9419], ["H", "2i", 0.4732, 0.4773, 0.103], ["O", "2i", 0.1371, 0.0634, 0.1221], ["O", "2i", 0.1438, 0.4188, 0.8045], ["O", "2i", 0.2065, 0.1936, 0.0026], ["O", "2i", 0.2797, 0.6982, 0.6131], ["O", "2i", 0.4076, 0.7217, 0.8034], ["N", "2i", 0.0704, 0.7117, 0.7469], ["Cl", "2i", 0.2927, 0.0247, 0.5845]], "relaxed_in": "r²SCAN+rVV10", "starting_structure": "a measured one from the Crystallography Open Database"}, "ground_state": {"method": "r²SCAN+rVV10", "program": "dft", "energy_above_hull_meV_per_atom": 265, "band_gap_eV": 2.91, "magnetic_order": "none"}, "notes_on_the_results": {"notes": ["Spin–orbit coupling doesn't change the gap in r²SCAN on this structure, and so is taken not to change HSE06's.", "The remaining notes are on the crystal's structure and ground state.", "Its volume ends 8% smaller than in the measured structure from which it began. The calculation leaves out thermal and zero-point expansion."]}, "run_times": {"this_property": ["HSE06 single point with band energies (72 atoms, 12 k-points, bands at 7 k-points): 59 s on 32 vCPUs (Intel Xeon).", "r²SCAN single point, 2 runs (72 atoms): 7 s (18 k-points) and 16 s (60 k-points) on 16 vCPUs (AMD EPYC).", "r²SCAN single point with band energies, 2 runs (72 atoms, 18 k-points): 17 s (bands at 46 k-points) and 34 s (bands at 82 k-points) on 16 vCPUs (AMD EPYC).", "r²SCAN+SOC single point with band energies (72 atoms, 18 k-points, with a search for the band edges over many further k-points): 27 s on 16 vCPUs (AMD EPYC).", "Together these used 58 vCPU-minutes.", "Of these, the runs added for a study of the band edges with spin–orbit coupling (methods run: r²SCAN, r²SCAN+SOC) used 27 vCPU-minutes.", "A calculation may also rest on runs that weren't added for it."]}}